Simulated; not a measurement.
{"formula": "CaMg2Au2Al2", "space_group": "R-3m", "property": "plasma frequency and Fermi velocity", "method": {"name": "r²SCAN", "program": "The DFT code and BoltzTraP2 26.3.1", "known_error": "In our tests on 28 metals, its plasma frequencies missed the measured ones by 13% in the median and were mostly too high, most of all in the magnets Fe and FeSn, at 1.7 and 2.6 times the measured."}, "notes": ["BoltzTraP2 interpolated the bands from 438 irreducible k-points. The sums over the Fermi surface are at 300 K, without spin–orbit coupling. The plasma frequency is Drude's, unscreened. All electrons are taken to have one mean free path λ, which isn't calculated. Correlations that make electrons heavier are left out."], "structure": {"cell": {"a": 4.456, "c": 25.235}, "sites": [["Ca", "3a", 0, 0, 0], ["Mg", "6c", 0, 0, 0.1348], ["Au", "6c", 0, 0, 0.247], ["Al", "6c", 0, 0, 0.4144]], "relaxed_in": "r²SCAN", "starting_structure": "a calculated one from the Alexandria database"}, "values": {"plasma_frequency_eV": 5.77, "rms_fermi_velocity_1e5_m_per_s": 8.57, "resistivity_times_mean_free_path_1e-16_ohm_m2": 13.1, "lowest_plasma_frequency_eV": 5.0, "highest_plasma_frequency_eV": 6.11, "resistivity_times_mean_free_path_along_best_axis_1e-16_ohm_m2": 12.2, "resistivity_times_mean_free_path_along_worst_axis_1e-16_ohm_m2": 15.4}, "ground_state": {"method": "r²SCAN", "program": "dft", "energy_above_hull_meV_per_atom": 27, "magnetic_order": "none"}, "notes_on_the_results": {"notes": ["The plasma frequency is 6.11 eV in the ab plane and 5.00 along c, with a root mean square of 5.77. On their own k-mesh, these sums have 0.36 states per eV and atom at the Fermi level.", "The resistivity times λ is 12.2 × 10⁻¹⁶ Ω m² in the ab plane and 15.4 along c, with a harmonic mean of 13.1."]}, "run_times": {"this_property": ["r²SCAN single point with band energies, 2 runs (7 atoms, 392 k-points): 15 s (bands at 66 k-points) and 19 s (bands at 169 k-points) on 4 vCPUs (AMD EPYC).", "r²SCAN single point with band energies, 3 runs (7 atoms, 392 k-points): from 9 s (bands at 438 k-points) to 14 s (bands at 320 k-points) on 16 vCPUs (AMD EPYC), summing to 35 s.", "BoltzTraP2, band interpolation and Boltzmann transport, 3 runs (7 atoms, 6 bands): from 13 s (66 irreducible k-points) to 13 s (438 irreducible k-points) on 4 vCPUs (AMD EPYC), summing to 39 s.", "Together these used 14 vCPU-minutes."]}}